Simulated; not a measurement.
{"formula": "PtBi2", "space_group": "Pnnm", "property": "electric field gradients and quadrupole couplings", "method": {"name": "r²SCAN+rVV10", "program": "dft", "known_error": "These runs use's own PAW data, which differ from the ground state's."}, "notes": ["Spin–orbit coupling is left out, which can move the gradients at and beside Pt and Bi. In our tests it moved some heavy elements' by next to nothing, and Bi's in Bi₂Se₃ by over half.", "We haven't compared a gradient at Pt with measurement, so the known error doesn't cover it."], "caution": "Some of these results are doubtful; see the notes after them.", "structure": {"cell": {"a": 5.607, "b": 6.782, "c": 4.174}, "sites": [["Pt", "2a", 0, 0, 0], ["Bi", "4g", 0.2173, 0.3639, 0]], "relaxed_in": "r²SCAN+rVV10", "starting_structure": "a calculated one from the Alexandria database"}, "values": {"sites": {"Pt": {"Vzz_1e21_V_per_m2": -0.84, "asymmetry": 0.06}, "Bi": {"Vzz_1e21_V_per_m2": 12.9, "asymmetry": 0.5, "Vzz_axis": "towards a neighbouring Bi", "isotope": "209Bi", "quadrupole_coupling_size_MHz": 132, "highest_NQR_line_MHz": 21.5}}}, "ground_state": {"method": "r²SCAN+rVV10", "program": "dft", "energy_above_hull_meV_per_atom": 0, "magnetic_order": "none"}, "notes_on_the_results": {"notes": ["The gradients are for atoms at rest. Vzz is the tensor's principal value of largest size. A coupling is the size of eQVzz/h, for the isotope's tabulated quadrupole moment Q (Stone, IAEA, INDC(NDS)-0833, 2021, and for Bi arXiv:2503.19488).", "By Löwdin's projections in the DFT code, Bi's p orbital along the axis of Vzz holds 0.99 electrons, and the two across it 1.09 each on average. These counts move charge from anions to cations, so they compare only between sites with like neighbours, and to about 0.03 electron. In our tests an imbalance of under 0.2 electron followed the gradient poorly.", "The gradient at Pt is what is left of large parts that cancel.", "At Pt, a coarser mesh of k-points may change the gradient by up to a quarter, or by 0.04 × 10²¹ V/m² where it is small."]}, "run_times": {"this_property": ["r²SCAN+rVV10 single point with electric field gradients (6 atoms, 2,520 k-points): 84 s on 4 vCPUs (Intel Xeon).", "r²SCAN+rVV10 single point with electric field gradients on a coarser k-mesh as a check (6 atoms, 1,232 k-points): 79 s on 4 vCPUs (Intel Xeon).", "r²SCAN+rVV10 single point (6 atoms, 588 k-points): 27 s on 4 vCPUs (AMD EPYC).", "Together these used 13 vCPU-minutes."]}}